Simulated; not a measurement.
{"formula": "FeSO3", "space_group": "R-3", "property": "magnetic ground state among collinear orders", "method": {"name": "r²SCAN+U (U = 2.5 eV on Fe)", "program": "dft", "known_error": "On oxides and halides with a U in our tests, it told rightly whether a magnet has a net moment or is an antiferromagnet in 158 of 184, missed measured ordered moments by 0.3 μB on average, and gave an order to 10 of 11 that really have none. Its competing phases and elements may have used one too. Put on one zero, their energies agreed within 0.13 meV per atom in nine of ten, but about one magnetic run in fifty ended in another state."}, "notes": ["The moments are spins alone, and a site's is that within a sphere whose radius is about 0.4 of its atom's shortest bond.", "A label such as O1 counts that element's sites, in the structure's order.", "In our tests on oxides, the gap in r²SCAN with a U missed measured ones by 0.5 eV on average, and was about as often too wide as too narrow."], "caution": "Some of these results are doubtful; see the notes after them.", "structure": {"cell": {"a": 12.799, "c": 7.811}, "sites": [["Fe", "18f", 0.0481, 0.2729, 0.0869], ["S", "18f", 0.0122, 0.1696, 0.6943], ["O", "18f", 0.017, 0.7328, 0.3674], ["O", "18f", 0.0377, 0.856, 0.1201], ["O", "18f", 0.0903, 0.8507, 0.7222]], "relaxed_in": "r²SCAN+U (U = 2.5 eV on Fe)", "starting_structure": "a measured one from the Crystallography Open Database"}, "values": {"magnetic_order": "antiferromagnetic", "kind_of_order_is_decided_in_this_method": true, "net_moment_μB_per_formula_unit": 0.0, "site_moments_μB": {"Fe": [3.48, -3.48], "O1": [0.04, -0.04], "O3": [0.03, -0.03]}, "list_of_orders": [{"order": "the ground state's order (spins opposed in none of the Fe–Fe pairs at 3.34 Å, all at 3.50 Å and all at 4.66 Å)", "energy_meV_per_magnetic_atom": -2.5}, {"order": "spins opposed in none of the Fe–Fe pairs at 3.34 Å, 1/3 at 3.50 Å and 1/3 at 4.66 Å", "energy_meV_per_magnetic_atom": -2.1}, {"order": "spins opposed in all of the Fe–Fe pairs at 3.34 Å, all at 3.50 Å and all at 4.66 Å", "energy_meV_per_magnetic_atom": -1.5}, {"order": "spins opposed in 1/3 of the Fe–Fe pairs at 3.34 Å, 2/3 at 3.50 Å and 2/3 at 4.66 Å", "energy_meV_per_magnetic_atom": -1.4}, {"order": "parallel spins", "energy_meV_per_magnetic_atom": 0}]}, "ground_state": {"method": "r²SCAN+U", "program": "dft", "energy_above_hull_meV_per_atom": 83}, "notes_on_the_results": {"notes": ["By their coarse meshes of k-points, the list's energies can be several meV off.", "One compound that might be among its lowest competing phases, Fe₇S₈ (from the Materials Project, space group P3_121, with 45 atoms in its primitive cell), went uncalculated, so the energy above the hull may be too low.", "Spins are parallel out to 3.34 Å, and opposed in all of the Fe–Fe pairs at 3.50 Å and in all at 4.66 Å. The spins form alternating (001) layers, 1.4 Å apart.", "This is the lowest state found from 14 collinear starts. The list's distances and energies, per Fe, are from rougher runs with fewer k-points, on the structure relaxed from parallel spins. With the full k-points, and relaxed only where that promised a gain, this state lies 2.5 meV per Fe below parallel spins. Relaxing this order promised next to no gain, so its structure is the one to which the parallel start relaxed. The list leaves out further states, from −1.1 up.", "The electrons with a U may settle in several states, and this is the lowest that a search found in this cell."]}}